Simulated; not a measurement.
{"series": "A molecule parts over two of the surface's atoms (the proton's relay: H₂O; the surface: GaN(0001), with OH on three in four of the top Ga atoms and H₂O on the rest; the atoms to which its halves are drawn: Ga and OH)", "what_changes": "the etchant", "about": "These values are gathered from the members' own records, and the series may have further members that aren't given here. A pair of members is compared in the methods that have both. The methods disagree on it if two put it in opposite orders, each by more than any stated margin, and it's otherwise too close to tell if one is within that margin. Signs are counted likewise. A percentage is null where the mean size is within the margin. Agreement between methods doesn't show that they're right.", "quantities": [{"quantity": "the barrier from the lowest earlier minimum on the surface to the saddle, in eV"}, {"quantity": "the largest rise on the whole way from the reactants to the products, any desorption included, in eV", "methods_and_checks": ["Plane-wave PAW DFT on slabs in the DFT code, with no zero-point terms. A learned potential proposed the structures, r²SCAN+rVV10 converged them, and any other method is a single point on those. This sort of step hasn't been checked against measurements. Where 17 saddles from the same search were set against experiments, mostly for small molecules on silicon and metals, r²SCAN+rVV10's energy from the gas was off by 0.38 eV on average (70% of their mean size), and too low in 16. RPBE has no dispersion term, so can put a state that dispersion binds, as it does a large adsorbed molecule, far too high. The methods' agreement is therefore also counted without it."]}, {"quantity": "the saddle's energy from the gas, in eV"}, {"quantity": "the adsorption energy, in eV", "methods_and_checks": ["Plane-wave PAW DFT on slabs in the DFT code, with no zero-point terms. A learned potential proposed the structures, r²SCAN+rVV10 converged them, and any other method is a single point on those. This sort of step hasn't been checked against measurements. Where 17 saddles from the same search were set against experiments, mostly for small molecules on silicon and metals, r²SCAN+rVV10's energy from the gas was off by 0.38 eV on average (70% of their mean size), and too low in 16. RPBE has no dispersion term, so can put a state that dispersion binds, as it does a large adsorbed molecule, far too high. The methods' agreement is therefore also counted without it."]}, {"quantity": "the reaction energy, in eV", "methods_and_checks": ["Plane-wave PAW DFT on slabs in the DFT code, with no zero-point terms. A learned potential proposed the structures, r²SCAN+rVV10 converged them, and any other method is a single point on those. This sort of step hasn't been checked against measurements. Where 17 saddles from the same search were set against experiments, mostly for small molecules on silicon and metals, r²SCAN+rVV10's energy from the gas was off by 0.38 eV on average (70% of their mean size), and too low in 16. RPBE has no dispersion term, so can put a state that dispersion binds, as it does a large adsorbed molecule, far too high. The methods' agreement is therefore also counted without it."], "agreement": {"margin": 0.03, "all methods but RPBE": {"on_each_pair's_order": {"agree": 1, "disagree": 0}}, "all methods": {"on_each_pair's_order": {"agree": 0, "disagree": 0, "too_close_to_tell": 1}}, "HSE06-D3(BJ) against r²SCAN+rVV10": {"on_each_pair's_order": {"agree": 1, "disagree": 0}, "mean_difference": -0.04, "mean_absolute_difference_as_percent_of_the_mean_size": 14.6}, "rev-vdW-DF2 against r²SCAN+rVV10": {"on_each_pair's_order": {"agree": 1, "disagree": 0}, "mean_difference": 0.03, "mean_absolute_difference_as_percent_of_the_mean_size": 6.2}, "ωB97M-V against r²SCAN+rVV10": {"on_each_pair's_order": {"agree": 1, "disagree": 0}, "mean_difference": 0.01, "mean_absolute_difference_as_percent_of_the_mean_size": 6.2}, "RPBE against r²SCAN+rVV10": {"on_each_pair's_order": {"agree": 0, "disagree": 0, "too_close_to_tell": 1}, "mean_difference": 0.02, "mean_absolute_difference_as_percent_of_the_mean_size": 29.2}}}]}